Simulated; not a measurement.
{"formula": "MnCo6As4", "space_group": "P-6m2", "property": "orbital make-up of the electronic states", "method": {"name": "r²SCAN, with Löwdin's projections of the states", "program": "our DFT code", "known_error": "In our tests on 61 crystals, our DFT code and VASP agreed within 0.05 eV on a centre and 1 point on a share nine times in ten, but another choice of orbitals often changes a share by 10 to 60% of itself, and typically moves a centre by 0.1 eV, or by 0.3 for an early metal's d and 0.7 for a metal's p."}, "notes": ["Our DFT code projects the states on free atoms' orbitals, made orthogonal by Löwdin's method, and our own script averages over energy, so counts and shares are approximate.", "A shell's centre is the mean energy of the middle 80% of its filled states, over all its element's atoms, and its marks are the means around their 10% and 90% points. Its count includes its share of the bonds, so a formally empty shell has one too.", "Energies are from the Fermi level, and states are counted down to −12 eV, or −17 for As 4s and As 4p. A shell may have gaps between its marks, so its centre is a mean and needn't be a level. Weight in a distant band can pull a mark far out, and the centre too.", "Densities of states are of both spins, and are converged to about 5%, except beside narrow peaks and in dips. Those at the Fermi level are averaged over about 0.1 eV, so beside a steep edge they take in its tail.", "The rest of the states lies in shells that aren't named, such as most elements' outer s, or in no orbital, as between the atoms. Most metals' empty p shells aren't projected on, so their neighbours' counts and shares take in part of that weight.", "The remaining notes are on the crystal's structure and ground state.", "r²SCAN puts the magnetic metals Cr, Fe and Co too low in energy beside many of their compounds, so one that has been made can seem unstable, most of all where that element is among its competing phases.", "A non-collinear magnetic order, of which none was calculated, may be lower.", "r²SCAN can give a metal moments that are too large, or that the real one lacks, and can choose the wrong order."], "caution": "The crystal's structure or ground state is in some doubt; see the notes after the results.", "structure": {"cell": {"a": 6.803, "c": 3.469}, "sites": [["Mn", "1a", 0, 0, 0], ["Co", "3j", 0.5349, 0.4651, 0], ["Co", "3k", 0.1989, 0.8011, 0.5], ["As", "1c", "1/3", "2/3", 0], ["As", "3k", 0.8168, 0.1832, 0.5]], "relaxed_in": "r²SCAN", "starting_structure": "a calculated one from the Alexandria database"}, "values": {"filled_shells": {"Mn 3d": {"electrons_per_atom": 5.4, "centre_eV": -3.77, "lower_mark_eV": -5.2, "upper_mark_eV": -2.0}, "Co 3d": {"electrons_per_atom": 8.0, "centre_eV": -2.09, "lower_mark_eV": -4.4, "upper_mark_eV": -0.8}, "As 4s": {"electrons_per_atom": 1.6, "centre_eV": -12.67, "lower_mark_eV": -14.1, "upper_mark_eV": -7.8}, "As 4p": {"electrons_per_atom": 3.8, "centre_eV": -5.25, "lower_mark_eV": -7.4, "upper_mark_eV": -2.3}}, "states_at_the_fermi_level_per_eV_per_atom": 0.42, "mean_states_per_eV_per_atom_in_ranges_from_the_fermi_level": {"−1.5 to 0 eV": 1.11, "−0.3 to 0 eV": 0.47, "0 to 0.3 eV": 0.51, "0 to 1.5 eV": 0.67}, "shares_at_the_fermi_level_percent": {"Co 3d": 72, "As 4p": 17, "Mn 3d": 4, "As 4s": 3, "the rest": 5}, "states_at_the_fermi_level_per_eV_per_atom_of_its_element": {"Mn 3d": 0.17, "Co 3d": 0.55, "As 4s": 0.031, "As 4p": 0.2}}, "ground_state": {"method": "r²SCAN", "program": "our DFT code", "energy_above_hull_meV_per_atom": 78, "magnetic_order": "ferromagnetic", "kind_of_order_is_decided_in_this_method": false}, "notes_on_the_results": {"notes": ["Within 1.5 eV of the Fermi level the density of states, per eV and atom and averaged over about 0.1 eV, is highest (2.09) at the lower end of that range. Within 1.5 eV of the Fermi level it is lowest (0.40) at −0.45 eV.", "The remaining notes are on the crystal's structure and ground state.", "The magnetic order is undecided, since the lowest states are too close to rank with confidence."]}, "run_times": {"this_property": ["Our DFT code, r²SCAN single point with density of states (11 atoms, 360 k-points, 2,299-point k-mesh for the density of states, spin-polarised): 86 s on 16 vCPUs (AMD EPYC)."]}}